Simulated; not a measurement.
{"formula": "C11H7Cl2NS", "space_group": "P2_1", "property": "orbital make-up of the electronic states", "method": {"name": "r²SCAN+rVV10, with Löwdin's projections of the states", "program": "our DFT code", "known_error": "In our tests on 61 crystals, our DFT code and VASP agreed within 0.05 eV on a centre and 1 point on a share nine times in ten, but another choice of orbitals often changes a share by 10 to 60% of itself, and typically moves a centre by 0.1 eV, or by 0.3 for an early metal's d and 0.7 for a metal's p."}, "notes": ["Our DFT code projects the states on free atoms' orbitals, made orthogonal by Löwdin's method, and our own script averages over energy, so counts and shares are approximate.", "A shell's centre is the mean energy of the middle 80% of its filled states, over all its element's atoms, and its marks are the means around their 10% and 90% points. Its count includes its share of the bonds, so a formally empty shell has one too.", "What a shell has below the lowest energy that is counted, as in the 2s bands of N, O and F, is left out, so its count can be short.", "Energies are from the valence-band top, and states are counted down to −12 eV. A shell may have gaps between its marks, so its centre is a mean and needn't be a level. Weight in a distant band can pull a mark far out, and the centre too.", "The shares of the highest filled and the lowest empty state are means over any states that are degenerate with them. Those within 0.3 eV can differ, since a flatter band nearby can outweigh that state.", "The rest of the states lies in shells that aren't named, such as most elements' outer s, or in no orbital, as between the atoms.", "The remaining notes are on the crystal's structure and ground state.", "In a crystal of molecules, the gap in r²SCAN+rVV10 was typically 35 to 45% narrower than by G₀W₀ in our tests."], "structure": {"cell": {"a": 7.347, "b": 7.949, "c": 8.757, "beta": 94.29}, "sites": [["C", "2a", 0.0192, 0, 0.2876], ["C", "2a", 0.1214, 0.1171, 0.0562], ["C", "2a", 0.1417, 0.379, 0.4586], ["C", "2a", 0.1482, 0.5776, 0.7529], ["C", "2a", 0.1574, 0.0194, 0.1869], ["C", "2a", 0.1578, 0.468, 0.3231], ["C", "2a", 0.1689, 0.6678, 0.8881], ["C", "2a", 0.2853, 0.2792, 0.5203], ["C", "2a", 0.3207, 0.4603, 0.252], ["C", "2a", 0.4479, 0.2742, 0.4495], ["C", "2a", 0.4662, 0.366, 0.3163], ["H", "2a", 0.0455, 0.5438, 0.2743], ["H", "2a", 0.261, 0.5655, 0.6811], ["H", "2a", 0.2689, 0.2067, 0.623], ["H", "2a", 0.2989, 0.726, 0.9239], ["H", "2a", 0.3334, 0.5295, 0.1468], ["H", "2a", 0.4057, 0.8646, 0.7372], ["H", "2a", 0.4401, 0.6984, 0.5009], ["N", "2a", 0.0362, 0.6893, 0.9828], ["S", "2a", 0.0688, 0.8823, 0.4547], ["Cl", "2a", 0.2931, 0.1479, 0.9325], ["Cl", "2a", 0.3638, 0.9209, 0.2241]], "relaxed_in": "r²SCAN+rVV10", "starting_structure": "a measured one from the Crystallography Open Database"}, "values": {"filled_shells": {"C 2p": {"electrons_per_atom": 2.7, "centre_eV": -4.77, "lower_mark_eV": -9.3, "upper_mark_eV": -0.9}, "H 1s": {"electrons_per_atom": 0.7, "centre_eV": -5.7, "lower_mark_eV": -9.7, "upper_mark_eV": -2.9}, "N 2p": {"electrons_per_atom": 3.6, "centre_eV": -3.68, "lower_mark_eV": -9.6, "upper_mark_eV": -0.9}, "S 3p": {"electrons_per_atom": 3.9, "centre_eV": -2.72, "lower_mark_eV": -6.9, "upper_mark_eV": -0.1}, "Cl 3p": {"electrons_per_atom": 5.0, "centre_eV": -3.4, "lower_mark_eV": -6.7, "upper_mark_eV": -1.5}}, "shares_within_0.3_eV_of_the_valence_band_top_percent": {"S 3p": 50, "C 2p": 35, "N 2p": 7, "Cl 3p": 6, "the rest": 2}, "shares_within_0.3_eV_of_the_conduction_band_bottom_percent": {"C 2p": 69, "N 2p": 14, "S 3p": 4, "Cl 3p": 3, "H 1s": 1, "the rest": 9}, "shares_of_the_highest_filled_state_percent": {"S 3p": 48, "C 2p": 37, "N 2p": 7, "Cl 3p": 6, "the rest": 2}, "shares_of_the_lowest_empty_state_percent": {"C 2p": 64, "N 2p": 21, "S 3p": 5, "H 1s": 1, "Cl 3p": 1, "the rest": 8}}, "ground_state": {"method": "r²SCAN+rVV10", "program": "our DFT code", "energy_above_hull_meV_per_atom": 286, "magnetic_order": "none"}, "notes_on_the_results": {"notes": ["The remaining notes are on the crystal's structure and ground state.", "Its volume ends 7% smaller than in the measured structure from which it began. The calculation leaves out thermal and zero-point expansion."]}, "run_times": {"this_property": ["Our DFT code, r²SCAN+rVV10 single point with density of states (44 atoms, 48 k-points, 392-point k-mesh for the density of states): 2.5 min on 16 vCPUs (AMD EPYC)."]}}